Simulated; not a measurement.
{"formula": "CaFeZrNbO7", "space_group": "C2/c", "property": "band gap", "method": {"name": "HSE06, without phonons or spin–orbit coupling", "program": "dft", "known_error": "In our tests on 44 magnetic insulators of 3d metals, HSE06 missed the measured gap, mostly an edge of absorption, by 0.7 eV on average, and was usually too wide."}, "notes": ["Whether the gap is direct is judged in the zone of the magnetic cell, which is twice as large as the crystal's primitive cell and folds its bands.", "Excitations within a partly filled d shell can absorb light far below this gap.", "The remaining notes are on the crystal's structure and ground state.", "r²SCAN+U can choose the wrong magnetic order, or give one to a crystal that really has none."], "structure": {"cell": {"a": 12.638, "b": 7.423, "c": 11.466, "beta": 100.64}, "sites": [["Ca", "8f", 0.1239, 0.1228, 0.0012], ["Fe", "4e", 0, 0.0451, 0.25], ["Fe", "4e", 0, 0.6331, 0.25], ["Zr", "8f", 0.1126, 0.3758, 0.473], ["Nb", "8f", 0.2461, 0.3671, 0.2453], ["O", "8f", 0.0027, 0.3786, 0.9227], ["O", "8f", 0.0294, 0.1378, 0.403], ["O", "8f", 0.103, 0.1567, 0.7817], ["O", "8f", 0.113, 0.4461, 0.2923], ["O", "8f", 0.1994, 0.1284, 0.2114], ["O", "8f", 0.2067, 0.422, 0.0712], ["O", "8f", 0.2077, 0.1811, 0.5848]], "relaxed_in": "r²SCAN+U (U = 2.5 eV on Fe)", "starting_structure": "a calculated one from the Materials Project"}, "values": {"band_gap_eV": 3.52, "gap_type": "indirect, but nearly direct", "least_direct_gap_eV": 3.54, "sizes_of_the_largest_moments_within_atomic_spheres_μB": {"Fe": 4.03, "O": 0.15}}, "ground_state": {"method": "r²SCAN+U", "program": "dft", "energy_above_hull_meV_per_atom": 12, "band_gap_eV": 2.45, "magnetic_order": "antiferromagnetic"}, "notes_on_the_results": {"notes": ["The remaining notes are on the crystal's structure and ground state.", "The crystal's relaxation began in space group P-1 with 44 atoms in the primitive cell, and ended within 0.03 Å of the higher symmetry of space group C2/c."]}, "run_times": {"this_property": ["HSE06 single point with band energies (88 atoms, 6 k-points, bands at 3 k-points, spin-polarised): 2.9 min on 32 vCPUs (AMD EPYC)."]}}